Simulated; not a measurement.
{"formula": "ScZrCoZn", "space_group": "P4mm", "property": "relaxed structure and formation energy", "method": {"name": "r²SCAN", "program": "dft", "known_error": "On magnetic metals in our tests, it missed measured formation enthalpies by 0.08 eV per atom and volumes by 2% on average. Its competing phases and elements may have used any of our builds. Put on one zero, their energies agreed within 0.13 meV per atom in nine of ten, but about one magnetic run in fifty ended in another state."}, "notes": ["A learned potential took the relaxation's first steps, and DFT finished it. No distortion of lower symmetry was looked for, except any that an order of spins or orbitals brings, so the crystal may be unstable against one.", "The hull is built from a list of measured and predicted phases of these elements, in the same method. Most of those were relaxed by a learned potential and then loosely by DFT, which in a few left the potential's cell as it was.", "In our tests the cohesive energies of 22 transition metals missed by 0.4 eV per atom on average, and a compound carries its elements' errors in proportion.", "The states at the Fermi level are averaged over about 0.1 eV.", "Our list of phases has no other structure of this formula, so none was compared.", "r²SCAN puts the magnetic metals Cr, Fe and Co too low in energy beside many of their compounds, so one that has been made can seem unstable, most of all where that element is among its competing phases. In our tests, the formation energies of CoSb, Co₂P, Zr₂Co, HfCo₂, FeGe, FeSi and Cr₃Si lay about 0.1 to 0.2 eV per atom above measured ones, but those of Pt's alloys with Cr or Fe (CrPt₃, FePt, FePt₃ and Fe₃Pt) lay about as far below.", "r²SCAN can give a metal moments that are too large, or that the real one lacks, and can choose the wrong order."], "structure": {"cell": {"a": 3.229, "c": 6.651}, "sites": [["Sc", "1a", 0, 0, 0], ["Zr", "1a", 0, 0, 0.4708], ["Co", "1b", 0.5, 0.5, 0.2406], ["Zn", "1b", 0.5, 0.5, 0.7376]], "relaxed_in": "r²SCAN", "before_relaxation": {"source": "a calculated one from the Alexandria database", "space_group": "P4mm", "cell": {"a": 3.224, "c": 6.632}, "sites": [["Sc", "1a", 0, 0, 0], ["Zr", "1a", 0, 0, 0.4662], ["Co", "1b", 0.5, 0.5, 0.2421], ["Zn", "1b", 0.5, 0.5, 0.737]]}}, "values": {"formation_energy_eV_per_atom": -0.341, "energy_above_hull_meV_per_atom": 22, "cohesive_energy_eV_per_atom": 4.32, "band_gap_eV": 0.0, "states_at_fermi_level_per_eV_per_atom": 0.43, "unenhanced_sommerfeld_coefficient_mJ_per_K2_per_mol_of_atoms": 1.02, "density_g_per_cm3": 6.24, "volume_Å3_per_atom": 17.33, "magnetic_order": "antiferromagnetic", "kind_of_order_is_decided_in_this_method": true, "net_moment_μB_per_formula_unit": 0.0, "dimensions_of_bonding": 3, "is_polar": true, "nearest_neighbours_Å": {"Zr–Co": 2.75, "Sc–Co": 2.79, "Sc–Zn": 2.87}, "neighbours": {"Sc": "4 Co at 2.79 Å, 4 Zn at 2.87 Å, 2 Zr at 3.13 and 3.52 Å and 4 Sc at 3.23 Å", "Zr": "4 Co at 2.75 Å, 4 Zn at 2.89 Å, 2 Sc at 3.13 and 3.52 Å and 4 Zr at 3.23 Å", "Co": "4 Zr at 2.75 Å, 4 Sc at 2.79 Å, 4 Co at 3.23 Å and 2 Zn at 3.31 and 3.34 Å", "Zn": "4 Sc at 2.87 Å, 4 Zr at 2.89 Å, 4 Zn at 3.23 Å and 2 Co at 3.31 and 3.34 Å"}, "lowest_mixture_of_other_formulas": [{"formula": "ZrCo", "space_group": "Pm-3m", "share_of_atoms": 0.5, "formation_energy_eV_per_atom": -0.318, "structure_is_from": "the Materials Project"}, {"formula": "ScZn", "space_group": "Pm-3m", "share_of_atoms": 0.5, "formation_energy_eV_per_atom": -0.407, "structure_is_from": "the Materials Project"}], "energy_above_that_mixture_meV_per_atom": 22}, "notes_on_the_results": {"notes": ["The formation energy is relative to hcp Sc (ferromagnetic in r²SCAN, unlike the real metal; the moments lower that metal by about 40 meV per Sc atom), ω-Zr (lower in r²SCAN than its usual form), ferromagnetic fcc Co (lower in r²SCAN than its usual form) and hcp Zn."]}, "run_times": {"relaxation_and_ground_state": ["The learned potential PET-OMat, first guess at the structure, which DFT may not use (4 atoms): 11 s on 4 vCPUs (AMD EPYC).", "r²SCAN single point, 9 runs: from 10 s (4 atoms, 486 k-points, light settings) to 48 s (8 atoms, 256 k-points, spin-polarised, light settings) on 4 vCPUs (Intel Xeon), summing to 4.1 min.", "r²SCAN single point, 2 runs (spin-polarised): 11 s (16 atoms, 128 k-points, light settings) and 31 s (8 atoms, 1,536 k-points) on 16 vCPUs.", "r²SCAN relaxation (4 atoms, 512 k-points, spin-polarised, 5 steps): 35 s on 4 vCPUs (Intel Xeon).", "r²SCAN relaxation, 3 runs (spin-polarised): from 23 s (8 atoms, 256 k-points, 5 steps) to 56 s (4 atoms, 3,072 k-points, 6 steps) on 16 vCPUs (Intel Xeon), summing to 2.1 min.", "r²SCAN single point with band energies (8 atoms, 1,536 k-points, bands at 169 k-points, spin-polarised): 47 s on 16 vCPUs (Intel Xeon).", "Together these used 76 vCPU-minutes."]}}